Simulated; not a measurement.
{"material": "amorphous Ge₂₆Si₅Se₆₉", "nominal_atomic_percent": {"Ge": 26.0, "Se": 69.0, "Si": 5.0}, "how_its_cells_were_made": "A learned potential (a NEP) cooled 6 melts of about 100 atoms (starting temperature 1200 K) at 0.7 K/ps, under 0.3 GPa, and another, PET-MAD, annealed them. VASP, in r²SCAN+rVV10 without spin, then relaxed each glass's atoms and volume at 0 K. The melts were cooled under a load, which was chosen to bring six trial glasses near their measured densities. So fast a quench leaves more disorder than a real glass has, and the composition may really crystallise or unmix.", "cell": "Number 5 of 6. One cell's values scatter about the glass's.", "atoms_in_the_cell": {"Ge": 26, "Se": 69, "Si": 5}, "structure": {"method": "A learned potential's quench, last relaxed in r²SCAN+rVV10 by our DFT code.", "cubic_cell_side_angstrom": 14.554, "positions_angstrom": {"Ge": [[8.97, 6.6, 2.82], [9.75, 0.95, 12.35], [5.3, 14.49, 8.08], [3.63, 13.86, 4.89], [14.01, 2.7, 8.01], [4.48, 9.71, 14.04], [9.39, 4.84, 9.38], [10.85, 9.29, 4.4], [1.49, 10.39, 12.14], [12.4, 1.05, 2.27], [13.67, 6.71, 10.3], [1.46, 9.29, 8.44], [12.66, 0.23, 13.05], [9.98, 7.91, 14.04], [7.68, 8.45, 8.65], [3.72, 13.02, 13.14], [7.2, 8.29, 12.18], [5.47, 0.76, 2.95], [9.13, 11.43, 6.83], [10.44, 12.74, 3.43], [6.05, 6.46, 0.17], [8.63, 5.3, 6.24], [8.14, 14.23, 9.09], [12.59, 9.11, 12.09], [4.35, 7.42, 7.47], [14.14, 14.1, 9.66]], "Se": [[0.32, 5.64, 1.04], [0.98, 3.07, 9.82], [11.07, 10.15, 6.61], [4.86, 8.5, 12.03], [9.31, 3.4, 7.39], [2.62, 4.17, 3.17], [3.68, 9.68, 7.61], [7.31, 0.55, 7.05], [6.3, 4.93, 6.02], [8.58, 8.65, 3.96], [2.28, 13.44, 0.41], [4.33, 2.07, 8.55], [7.02, 5.44, 2.26], [9.41, 13.23, 1.34], [11.93, 4.78, 9.63], [7.9, 1.16, 13.87], [10.87, 6.85, 1.38], [12.54, 7.58, 4.65], [9.49, 7.0, 7.8], [13.93, 2.61, 3.27], [8.48, 9.52, 10.61], [1.62, 11.53, 3.33], [7.68, 1.57, 3.18], [14.39, 8.4, 3.5], [10.58, 2.41, 1.67], [11.92, 14.4, 4.27], [3.84, 5.37, 14.33], [7.69, 5.98, 12.06], [13.26, 14.06, 0.71], [4.39, 1.55, 4.93], [4.96, 13.01, 3.11], [1.54, 8.49, 10.71], [13.42, 11.81, 9.48], [13.12, 6.95, 12.8], [12.81, 4.63, 7.46], [10.05, 5.15, 4.37], [10.06, 6.31, 12.24], [0.8, 7.32, 7.27], [7.85, 8.96, 14.4], [0.14, 0.0, 11.93], [13.88, 10.95, 12.88], [7.1, 10.15, 7.11], [2.89, 11.98, 11.18], [1.28, 9.73, 4.85], [11.7, 10.82, 2.81], [2.54, 5.99, 8.13], [12.54, 0.92, 8.54], [0.07, 11.06, 7.61], [3.06, 7.88, 2.52], [8.79, 1.64, 10.3], [10.82, 9.99, 13.38], [4.8, 1.97, 1.06], [12.27, 8.73, 9.8], [9.89, 12.7, 8.72], [6.12, 13.3, 9.97], [5.26, 6.9, 5.31], [5.11, 8.52, 1.56], [1.72, 14.04, 8.67], [4.23, 12.76, 6.91], [1.29, 13.57, 4.43], [5.62, 11.81, 13.95], [8.51, 12.49, 4.8], [3.96, 0.71, 12.45], [5.94, 6.93, 9.18], [1.14, 2.27, 6.37], [1.26, 2.48, 14.38], [2.15, 9.75, 14.32], [10.89, 13.42, 12.19], [11.64, 2.34, 12.75]], "Si": [[8.9, 0.89, 1.38], [0.87, 3.56, 1.83], [2.58, 5.81, 1.54], [2.1, 1.71, 8.39], [3.01, 1.01, 14.53]]}}, "density": {"method": "The volume that VASP's r²SCAN+rVV10 gave after the learned potential's quench.", "known_error": "It was about 4% under the measured density in 32 chalcogenide glasses and films.", "g_per_cm3": 4.03}, "thermal_conductivity": {"method": "Calculated by the harmonic theory of Allen and Feldman, in r²SCAN+rVV10 without spin, by our plane-wave PAW DFT code. That relaxed the cell's atoms again at its volume, to 0.003 eV/Å, and found its force constants by perturbation theory, at 300 eV and Γ. They were interpolated to 4×4×4 wavevectors, with the long-ranged forces of the Born charges. A mode's diffusivity sums its couplings to the others by the heat flux, and we gave that sum's delta function a Gaussian's standard deviation of 0.42 meV, which is four spacings of the lower half of the modes. The modes have Bose–Einstein statistics, and the structure is frozen at every temperature. Anharmonicity, the long free paths of sound waves, any electrons' heat and a film's interfaces are left out.", "known_error": "It usually reads low, and it failed its check on changes. For about 35 chalcogenide glasses and films at room temperature, it gave a median of about 0.75 of the measured value, and 0.6 to 1.15 for eight in ten. Most bulk selenides read about 0.7, as did Ge₂Sb₂Te₅, the best-measured film, while one laboratory's films and two Te-rich glasses mostly read high. It followed the changes among bulk Ge–Ga–Se glasses, but among like tellurides it did worse than assuming none. Other temperatures are unchecked, and many such glasses soften or crystallise below 600 K.", "at_300_k_w_per_m_k": 0.15, "along_x_y_and_z_at_300_k_w_per_m_k": [0.18, 0.121, 0.149], "by_temperature_w_per_m_k": {"100 K": 0.133, "150 K": 0.142, "200 K": 0.146, "250 K": 0.149, "300 K": 0.15, "400 K": 0.152, "500 K": 0.152, "600 K": 0.153}}, "dielectric_response": {"method": "Perturbation theory in r²SCAN+rVV10 by our DFT code, on one shifted k-point, with the ions' part from the harmonic modes at Γ. One soft mode can dominate that part in a cell.", "known_error": "These weren't checked against measurements, and defect levels in a quenched cell's gap can inflate them. In 99 chalcogenide cells the electronic constant was a median 6% above that of a method in VASP, and the static one 9%.", "electronic_dielectric_constant": 6.0, "static_dielectric_constant": 8.09, "mean_born_charges_e": {"Ge": 2.36, "Se": -1.07, "Si": 2.46}}, "run_times": ["r²SCAN+rVV10 relaxation, perturbation theory with a field and Allen–Feldman sums in our DFT code (100 atoms): 1,074 s on 16 vCPUs (AMD EPYC)."]}